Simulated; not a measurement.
{"material": "Tm on GaN(10-10)", "family": "contacts to nitride semiconductors", "design": {"semiconductor": "GaN", "face": "(10-10)", "contact": "Tm"}, "name": "Tm on GaN(10-10)", "semiconductor": "GaN", "semiconductor_face": "(10-10)", "contact": "Tm", "contact_structure": "hcp", "contact_space_group": "P6_3/mmc", "spin": "none, so any magnetic order is left out", "terminating_element": null, "segregated_element": null, "method": "Periodic cells of alternating semiconductor and contact, each with two interfaces and its own orientation of the contact, which takes the strain. The learned potential PET-MAD chose each cell's endings and arrangement. Our DFT code then relaxed all but the semiconductor's middle in r²SCAN (PAW, 480 eV). That build's own runs of the bulk crystals set its energies and levels against tables of the crystals' lattices, energies of formation and HSE06 band edges. Those tables and the comparison with measurements were made beforehand, with older builds of our DFT code. A barrier joins r²SCAN's Fermi level to the bulk's HSE06 band edges through the electrostatic potential in that middle, with spin–orbit coupling in the valence edge. It and the interface energy are means of the cell's two interfaces. The interface energy is against the bulk semiconductor and the strained contact, whose strain energy is r²SCAN's, at the chemical potentials given, which are in the middle of any range that is left free, and against the pure element for any added atoms. What any stress in that crystal adds to their difference is taken out. The comparison with measurements doesn't test that strain energy. The interface energy with no reservoir has each cell at the potentials that favour it least, of those that the two crystals allow. A relaxation has settled once its forces are under 0.12 eV/Å and the next step promises under 0.03 eV, or once they are under 0.35 eV/Å and two steps have gained under 0.03 eV.", "check_against_measurements": {"summary": "This method failed its comparison with measurements on such contacts. Against published electron barriers of 13 contacts on GaN and AlN, it was 1.16 eV off (root mean square), though studies of n-type and p-type layers differ by more than that among themselves. Within one study, the difference between two contacts was 1.00 eV off, which is worse than the 0.42 eV of predicting none. AlGaN₂, BN, most compounds and interface energies are unchecked. That comparison came before the search was made to favour stoichiometric faces, and a rerun of most of its cases was still worse than predicting none. The calculated gaps of GaN and AlN are 3.15 and 5.61 eV, against a measured 3.43 (Liu et al., MRS Proceedings) and 6.02 (Physical Review B 82, 075208, 2010). So these values are this method's, and aren't known to be a real contact's.", "properties": {}}, "notes": ["the 4f electrons of Tm are held in the core, as for a trivalent atom", "every interface is clean and at 0 K; the search lets the outer 3 to 4 Å of each crystal mix, which for a reactive metal can take up most or all of the contact, as that may be only 11 Å thick", "the search is short and can miss the lowest arrangement, and the barriers have no image lowering or band bending", "the k-mesh is shifted to leave out the zone's centre, so states at a band's very edge aren't sampled; a negative barrier means that the Fermi level lies in the band, and its size is rough", "VASP supplied the band edges' small steps from the k-mesh to the true extrema, and the spin–orbit shift", "the learned potential was given Y in place of Tm", "in choosing the cells, any more or less N than a stoichiometric face has was priced at whichever end of the semiconductor's range of chemical potentials favours it least"], "caution": "Some of these results are doubtful; see the notes after them.", "electron_barrier_eV": 0.51, "hole_barrier_eV": 2.64, "hse06_band_gap_eV": 3.15, "interface_energy_J_per_m2": -2.45, "interface_energy_with_no_reservoir_J_per_m2": -2.29, "values_are": "means over the cells", "cells_without_a_result": 0, "barrier_standard_error_eV": 0.52, "barrier_standard_error_is": "from the difference between a cell's two interfaces", "chemical_potentials_against_the_elements_eV": {"Ga": -0.65, "N": -0.65, "Tm": 0.0}, "cells": [{"contact_face": "(0001)", "contact_strains_percent": [3.4, -2.7], "area_angstrom2": 33.1, "formula": "Ga29N28Tm20", "electron_barrier_eV": 0.51, "hole_barrier_eV": 2.64, "interface_energy_J_per_m2": -2.45, "rough_electron_barriers_at_the_semiconductors_upper_and_lower_faces_from_the_field_in_its_middle_eV": [-0.01, 1.02], "k_mesh": [6, 6, 1], "largest_force_eV_per_angstrom": 0.058, "relaxation_settled": true, "thickest_mixed_layer_angstrom": 3.8, "contact_atoms": 20, "contact_atoms_over_3.6_angstrom_from_the_semiconductors": 6, "structure_from_the_learned_potential": {"lattice_angstrom": [[3.188, 5.194, 0.0], [-3.188, 5.194, 0.0], [1.309, 1.138, 38.74]], "species": ["Tm", "Tm", "Tm", "Ga", "Ga", "Tm", "Ga", "Tm", "N", "N", "Tm", "Tm", "Ga", "N", "N", "Ga", "N", "N", "Ga", "Ga", "Ga", "N", "Ga", "N", "Ga", "N", "Ga", "N", "Ga", "N", "Ga", "N", "Ga", "N", "Ga", "N", "Ga", "N", "Ga", "N", "Ga", "N", "Ga", "N", "Ga", "N", "Ga", "N", "Ga", "N", "Ga", "N", "Ga", "Ga", "N", "N", "Ga", "Ga", "N", "N", "Tm", "Tm", "N", "N", "Tm", "Tm", "Ga", "Ga", "Tm", "Tm", "Tm", "Tm", "Tm", "Tm", "Tm", "Tm", "Tm"], "cartesian_positions_angstrom": [[1.583, 6.356, -15.668], [1.447, 2.882, -15.53], [-1.445, 4.722, -14.909], [1.165, 4.932, -13.195], [0.08, 1.299, -13.226], [0.053, 7.843, -12.563], [-0.199, 3.349, -11.842], [-1.623, 5.637, -10.562], [-0.304, 7.423, -10.516], [2.988, 5.533, -9.252], [1.714, 3.674, -9.289], [1.529, 7.257, -9.184], [-0.073, 5.197, -7.509], [0.009, 3.172, -7.463], [0.014, 8.386, -7.431], [-3.141, 5.195, -7.341], [1.584, 5.842, -6.486], [-1.584, 5.809, -6.427], [-1.592, 7.761, -6.439], [1.611, 7.814, -6.375], [1.588, 5.196, -4.62], [1.593, 3.235, -4.619], [-1.59, 5.202, -4.581], [-1.592, 3.249, -4.579], [0.0, 2.599, -3.682], [0.0, 0.642, -3.682], [0.0, 7.792, -3.682], [0.0, 5.836, -3.682], [0.0, 0.002, -1.841], [0.0, 8.433, -1.841], [0.0, 5.196, -1.841], [0.0, 3.239, -1.841], [1.594, 2.599, -0.92], [-1.594, 5.836, -0.92], [-1.594, 2.599, -0.92], [1.594, 5.836, -0.92], [-1.594, 5.196, 0.92], [-1.594, 3.239, 0.92], [1.594, 5.196, 0.92], [1.594, 3.239, 0.92], [0.0, 7.792, 1.841], [0.0, 5.836, 1.841], [0.0, 2.599, 1.841], [0.0, 0.642, 1.841], [0.0, 5.196, 3.682], [0.0, 3.239, 3.682], [0.0, 0.002, 3.682], [0.0, 8.433, 3.682], [-1.595, 2.598, 4.605], [1.594, 5.831, 4.626], [1.596, 2.608, 4.572], [-1.594, 5.85, 4.586], [-1.592, 5.216, 6.364], [1.594, 5.166, 6.433], [1.597, 3.216, 6.454], [-1.597, 3.243, 6.495], [0.052, 2.57, 7.363], [-0.053, 7.767, 7.383], [0.003, 0.581, 7.45], [-0.002, 5.78, 7.454], [-1.587, 4.671, 9.156], [1.605, 6.311, 9.245], [-0.159, 2.927, 9.298], [0.161, 8.119, 9.332], [1.565, 3.026, 10.654], [-1.67, 2.828, 11.867], [-2.886, 5.593, 11.969], [-0.278, 5.543, 11.98], [-1.568, 7.508, 14.211], [1.671, 5.767, 14.374], [-1.5, 4.253, 14.681], [0.488, 7.55, 17.322], [-2.678, 5.875, 17.384], [0.557, 4.104, 17.376], [-1.506, 7.566, 20.264], [1.57, 5.822, 20.347], [-1.546, 4.139, 20.337]]}, "structure_relaxed_in_r2scan": {"lattice_angstrom": [[3.188, 5.194, 0.0], [-3.188, 5.194, 0.0], [1.34, 1.13, 37.886]], "species": ["Tm", "Tm", "Tm", "Ga", "Ga", "Tm", "Ga", "Tm", "N", "N", "Tm", "Tm", "Ga", "N", "N", "Ga", "N", "N", "Ga", "Ga", "Ga", "N", "Ga", "N", "Ga", "N", "Ga", "N", "Ga", "N", "Ga", "N", "Ga", "N", "Ga", "N", "Ga", "N", "Ga", "N", "Ga", "N", "Ga", "N", "Ga", "N", "Ga", "N", "Ga", "N", "Ga", "N", "Ga", "Ga", "N", "N", "Ga", "Ga", "N", "N", "Tm", "Tm", "N", "N", "Tm", "Tm", "Ga", "Ga", "Tm", "Tm", "Tm", "Tm", "Tm", "Tm", "Tm", "Tm", "Tm"], "cartesian_positions_angstrom": [[1.489, 6.374, -15.35], [1.242, 2.938, -15.083], [-1.528, 4.807, -14.755], [1.065, 5.004, -12.934], [0.027, 1.189, -12.988], [0.099, 7.932, -12.402], [-0.234, 3.332, -11.748], [-1.588, 5.65, -10.482], [-0.325, 7.436, -10.413], [2.993, 5.54, -9.236], [1.728, 3.696, -9.27], [1.524, 7.21, -9.163], [-0.066, 5.208, -7.548], [0.014, 3.173, -7.477], [0.018, 8.392, -7.419], [-3.136, 5.197, -7.341], [1.593, 5.855, -6.47], [-1.571, 5.808, -6.424], [-1.59, 7.756, -6.457], [1.624, 7.827, -6.386], [1.586, 5.197, -4.639], [1.593, 3.236, -4.611], [-1.588, 5.203, -4.596], [-1.591, 3.251, -4.57], [0.0, 2.599, -3.682], [0.0, 0.642, -3.682], [0.0, 7.792, -3.682], [0.0, 5.836, -3.682], [0.0, 0.002, -1.841], [0.0, 8.433, -1.841], [0.0, 5.196, -1.841], [0.0, 3.239, -1.841], [1.594, 2.599, -0.92], [-1.594, 5.836, -0.92], [-1.594, 2.599, -0.92], [1.594, 5.836, -0.92], [-1.594, 5.196, 0.92], [-1.594, 3.239, 0.92], [1.594, 5.196, 0.92], [1.594, 3.239, 0.92], [0.0, 7.792, 1.841], [0.0, 5.836, 1.841], [0.0, 2.599, 1.841], [0.0, 0.642, 1.841], [0.0, 5.196, 3.682], [0.0, 3.239, 3.682], [0.0, 0.002, 3.682], [0.0, 8.433, 3.682], [-1.595, 2.596, 4.619], [1.594, 5.829, 4.617], [1.594, 2.6, 4.585], [-1.594, 5.841, 4.589], [-1.595, 5.214, 6.404], [1.592, 5.162, 6.457], [1.592, 3.212, 6.433], [-1.598, 3.239, 6.472], [0.048, 2.567, 7.374], [-0.055, 7.767, 7.383], [-0.007, 0.581, 7.447], [0.004, 5.779, 7.451], [-1.595, 4.63, 9.229], [1.589, 6.363, 9.275], [-0.158, 2.933, 9.262], [0.142, 8.134, 9.28], [1.566, 3.079, 10.582], [-1.665, 2.777, 11.99], [-2.923, 5.545, 11.928], [-0.22, 5.501, 11.91], [-1.578, 7.583, 14.088], [1.727, 5.827, 14.413], [-1.448, 4.321, 14.603], [0.456, 7.633, 17.108], [-2.636, 5.94, 17.217], [0.578, 4.17, 17.206], [-1.459, 7.645, 19.923], [1.582, 5.893, 19.933], [-1.558, 4.228, 20.015]]}}], "notes_on_the_results": {"notes": ["in cell 1 one or more of the contact's atoms have at least four N neighbours, as in their nitride, which the mixed layer's thickness can miss; the barrier is that of this reacted interface", "a thin film of so reactive a metal may not keep the strain whose energy is taken out of the interface energy, and that strain energy is worth about 0.05 J/m², or 2% of the interface energy", "at electron barriers under 0.29 eV the Fermi level is inside r²SCAN's own conduction band, whose electrons may hold the barrier up", "in its cell the two crystals have mixed, so the interface isn't abrupt: the barrier there is that of the mixed layer found, and not of the contact's own crystal and face, and the interface energy includes the heat of that reaction, as far as this thin cell and short search let it go", "the search could add or remove atoms at the chemical potentials given, as if from a reservoir, and the interface energy includes what that gained; had the two crystals been their only source, with pure elements left over, the same cells would give −2.29 J/m², or less if those elements reacted in turn", "the learned potential has this contact's own cell up to 4% from r²SCAN's, so its choice of cells is less sure", "the bulk lattices, and any relaxation that isn't's, with its printed forces, are from older builds, which hold a lanthanide's 4f shell in the core by other PAW files: pslibrary's, with an added f projector"]}, "run_times": ["structure search with the learned potential PET-MAD (77 atoms): 544 s on 16 vCPUs (AMD EPYC).", "r²SCAN relaxation in our DFT code (77 atoms): 166 s on 16 vCPUs (AMD EPYC).", "r²SCAN single point of a contact's cell in our DFT code (77 atoms): 109 s on 16 vCPUs (Intel Xeon).", "r²SCAN single point of the bulk semiconductor in our DFT code (4 atoms): 3 s on 16 vCPUs (AMD EPYC).", "r²SCAN single points of the bulk references in our DFT code (4 atoms): 4 s on 8 vCPUs (AMD EPYC).", "r²SCAN single points of the bulk references in our DFT code, 3 runs (2 to 4 atoms): 5 to 7 s each on 16 vCPUs (AMD EPYC).", "r²SCAN relaxation of the bulk contact, strained and unstrained, in our DFT code (2 atoms): 20 s on 4 vCPUs (AMD EPYC)."]}